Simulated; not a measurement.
{"formula": "Mn(BH4)2", "space_group": "I4_1/acd", "property": "Bader charges", "method": {"name": "r²SCAN, with Bader's analysis of the density", "program": "our DFT code", "known_error": "In our tests on over 100 crystals, our DFT code's and VASP's mean charges of an element differed by 0.01 e in the median, and by about 0.3 e at most, in perchlorates, where our DFT code's match a calculation with all the electrons."}, "notes": ["A Bader charge is not an oxidation state: in a salt it's usually smaller, and in an alloy it also counts how the atoms share the space.", "Our own script averages the atoms' charges, and gives any maximum of the density on a bond between two like atoms of a non-metal or metalloid to those atoms.", "The remaining notes are on the crystal's structure and ground state.", "r²SCAN can choose the wrong magnetic order, or give one to a crystal that really has none."], "caution": "The crystal's structure or ground state is in some doubt; see the notes after the results.", "structure": {"origin_choice": 2, "cell": {"a": 7.684, "c": 12.105}, "sites": [["Mn", "8a", 0, 0.25, 0.375], ["B", "16e", 0.0213, 0, 0.25], ["H", "32g", 0.0742, 0.0071, 0.831], ["H", "32g", 0.115, 0.1271, 0.2377]], "relaxed_in": "r²SCAN", "starting_structure": "a calculated one from the Materials Cloud three-dimensional crystals database, as copied in the data set Massive Atomic Diversity"}, "values": {"mean_charges_e": {"Mn": 1.39, "B": 1.77, "H": -0.62}, "mean_basin_volumes_Å3": {"Mn": 12.0, "B": 3.6, "H": 8.8}}, "ground_state": {"method": "r²SCAN", "program": "our DFT code", "energy_above_hull_meV_per_atom": 0, "magnetic_order": "antiferromagnetic"}, "notes_on_the_results": {"notes": ["The remaining notes are on the crystal's structure and ground state.", "Without a U, the gap in r²SCAN of a compound with moments on an open d shell can be several times too narrow."]}, "run_times": {"this_property": ["Our DFT code, r²SCAN single point with Bader charges (44 atoms, 5×5×5 k-mesh, spin-polarised): 22 s on 16 vCPUs (AMD EPYC)."]}}